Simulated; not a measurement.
{"formula": "TlCdPuTe3", "space_group": "Cmcm", "property": "electric field gradients and quadrupole couplings", "method": {"name": "r²SCAN+rVV10", "program": "dft", "known_error": "In our tests on 74 crystals, none a known magnet or with a U, 83 quadrupole couplings lay typically 10% from the measured ones, but small ones can be far off, and in four salts with nearly degenerate d orbitals Fe's Mössbauer splittings were mostly 1.6 to 3 times too large."}, "notes": ["The gradients are for atoms at rest. Vzz is the tensor's principal value of largest size. A site's number counts its element's sites in the structure's order.", "Spin–orbit coupling is left out, which can move the gradients at and beside Tl, Pu and Te. In our tests it moved some heavy elements' by next to nothing, and Bi's in Bi₂Se₃ by over half.", "We haven't compared a gradient at Tl with measurement, so the known error doesn't cover it.", "The gradients are those of the magnetic state, whose order, uneven filling of the orbitals or slight distortion can give a site a gradient or an asymmetry that the structure's symmetry forbids. Where it makes a site's atoms differ, the largest is given.", "The remaining notes are on the crystal's structure and ground state.", "A partly filled 5f shell has several states in r²SCAN, and a calculation can end in one that is up to 0.1 eV per atom above the lowest, with another gap and another ranking of the magnetic orders.", "r²SCAN+rVV10 can choose the wrong magnetic order, or give one to a crystal that really has none."], "caution": "The crystal's structure or ground state is in some doubt; see the notes after the results.", "structure": {"cell": {"a": 4.503, "b": 15.169, "c": 11.762}, "sites": [["Tl", "4c", 0, 0.2408, 0.25], ["Cd", "4c", 0, 0.5348, 0.25], ["Pu", "4a", 0, 0, 0], ["Te", "4c", 0, 0.9175, 0.25], ["Te", "8f", 0, 0.3605, 0.5542]], "relaxed_in": "r²SCAN+rVV10", "starting_structure": "a calculated one from the Open Quantum Materials Database"}, "values": {"sites": {"Tl": {"Vzz_1e21_V_per_m2": -4.42, "asymmetry": 0.02}, "Cd": {"Vzz_1e21_V_per_m2": -4.75, "asymmetry": 0.45, "Vzz_axis": "along c"}, "Pu": {"Vzz_1e21_V_per_m2": null}, "Te1": {"Vzz_1e21_V_per_m2": -22.7, "asymmetry": 0.46}, "Te2": {"Vzz_1e21_V_per_m2": 22.2, "asymmetry": 0.04}}}, "ground_state": {"method": "r²SCAN+rVV10", "program": "dft", "energy_above_hull_meV_per_atom": 14, "magnetic_order": "ferromagnetic", "kind_of_order_is_decided_in_this_method": false}, "notes_on_the_results": {"notes": ["In 10²¹ V/m², Vzz comes out as +15.0 (asymmetry 0.37) at Pu. That isn't given as a value, since the f shell may be partly filled, and this calculation can't be relied on for which of its orbitals are filled.", "The remaining notes are on the crystal's structure and ground state.", "The ground state's moments on plutonium are the spins alone, without the orbital moments that spin–orbit coupling brings. The real moments on plutonium, and their order, may be quite different, or they may vanish.", "The magnetic order is undecided, since the lowest states are too close to rank with confidence.", "The gap depends on the order: in r²SCAN+rVV10 and on the same k-points, another state, with opposed spins and no net moment, has a gap that is 0.13 eV wider.", "In r²SCAN+rVV10, a gap as narrow as this crystal's is often half the real one, or less."]}, "run_times": {"this_property": ["r²SCAN+rVV10 single point with electric field gradients (12 atoms, 160 k-points, spin-polarised): 46 s on 16 vCPUs (AMD EPYC)."]}}